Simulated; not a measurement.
{"conductor": "Ru (hcp)", "grain_boundary": "asymmetric 64° boundary (8 -9 1 12)/(3 2 -5 -18)", "guest": "C", "series": ["One C atom in each repeat of the asymmetric 64° boundary (8 -9 1 12)/(3 2 -5 -18) of Ru (hcp)"], "method_of_the_energies": "Plane-wave PAW DFT in our DFT code, at 0 K, without vibrations or spin–orbit coupling. The periodic cell has 288 atoms, and two boundaries about 16 Å apart, which an inversion makes alike. r²SCAN relaxed its atoms (to 0.015 eV/Å, on a coarser mesh, and without the program's test for saddles) and its third vector. The energies are single points on a mesh of 16 k-points in the whole zone, in a single layer along the normal, with a Gaussian smearing of 0.15 eV extrapolated to none, and with the search for lower electronic states on. Those in PBEsol and RPBE are on r²SCAN's structures, scaled evenly to each method's own bulk volume. The plane waves fade out smoothly around 540 eV in r²SCAN, 510 eV in PBEsol and 510 eV in RPBE. The segregation energy is the cost of moving the guest to the boundary from the perfect crystal, so a negative one favours the boundary. In the perfect crystal the guest has the lowest of 3 forms that r²SCAN relaxed, in holes that a learned potential proposed or in an atom's place. That cell is fixed, and has 144 sites and 66 k-points. Any of the host's atoms that are gained or lost count at the bulk's energy. The clean boundary has the same cutoffs and k-points.", "method_of_the_resistance": "Landauer transmission at zero bias between two semi-infinite perfect crystals, from plane-wave PAW DFT in our DFT code, in r²SCAN, PBEsol and LAK (the meta-GGA of Lebeda, Aschebrock and Kümmel), all on one structure. The junction's potential comes from a slab of 420 atoms, with about 15 Å or more of each crystal, k-points that span 38 Å or more, a Gaussian smearing of 0.1 eV and no search for lower electronic states. Each crystal's potential comes from a bulk run of its own. The plane waves fade out smoothly around 540 eV in r²SCAN, 510 eV in PBEsol and 570 eV in LAK. The conductance per area, G, is averaged over the electrons' energies at 300 K, with the atoms at rest, and is summed over 42 inequivalent k-points in r²SCAN, on a fixed mesh of 10×8. With G₁ and G₂ the perfect crystals' ballistic conductances, the specific resistance is 1/G − (1/G₁ + 1/G₂)/2, a formula that takes the arriving electrons' directions to be randomised. 1 fΩ m² is 10⁻¹⁵ Ω m². The junction is one boundary of the periodic cell, cut midway to the next on each side, and not relaxed again. The program's second, refined self-consistent run was left out.", "structure_found_by": "The clean boundary is the lowest that r²SCAN relaxed after a search on learned potentials. The learned potential PET-MAD relaxed one C atom in each of 186 of the boundary's holes, which gave 106 unlike sites that lie within 4 Å of its plane and beside a disturbed atom. This series takes that potential's three lowest, and others spread evenly over its ranks. This one was number 21 from the lowest, and r²SCAN relaxed it, with no annealing. The guests repeat with the cell.", "tests": "For three lone O and C atoms at such boundaries in Ru and Cu, finer meshes at the boundary changed the segregation energy by at most 0.025 eV (2.5%). A finer sum over k-points, with 15 Å of each crystal in place of 11, changed the added resistance by at most 3% of itself. Thicker grains weren't tested with a guest. Without one, grains about 1.7 times as thick changed the resistance by 7% in MoSi2, by 4% in Cu and by under 2% in seven other conductors. On 15 ordered grain boundaries in 11 conductors, 25 Å of each crystal in the slab changed the resistance by at most 0.5%. As a second code, SIESTA with TBtrans repeated 21 of our smaller general boundaries and faults in PBEsol, on the same structures and by the same formula. Of those, 9 had guests, and all were drawn at random. Our DFT code's whole resistance differed from SIESTA's by a median 0.9%, and by at most 19%.", "lab_check": "We found no usable measurement of what a known amount of an impurity adds to a boundary's resistance. On elemental metals' clean boundaries this method missed its lab check, as in earlier studies, since real polycrystals resisted up to several times as much. These energies haven't been compared with measurements.", "geometry": {"chosen": "At random, from the boundaries with unlike planes on the two sides that fit a small periodic cell, are turned by over 15° and lie over 10° from a symmetric one. It stands for a general boundary, but isn't a draw from a real film's.", "lower grain": {"plane": "(8 -9 1 12)", "along_x": "[-2 -5 7 -3]"}, "upper grain": {"plane": "(3 2 -5 -18)", "along_x": "[-5 -2 7 -3]"}, "disorientation_deg": 64, "that_smallest_equivalent_rotation's_axis_from_the_boundary's_normal_deg": 71, "largest_strain_of_either_grain_in_the_plane_percent": 0.09, "r²SCAN_lattice_constants_A": [2.704, 2.704, 4.262]}, "guests_per_nm2": 0.8, "segregation_energy_eV": {"r²SCAN": -0.95, "PBEsol": -1.0, "RPBE": -0.82}, "resistance": {"r²SCAN": {"specific_resistance_fOhm_m2": 0.69, "conductance_per_fOhm_m2": 0.7877, "perfect_crystal's_ballistic_conductance_per_fOhm_m2": {"lower grain": 1.69, "upper grain": 1.76}, "percent_of_channels_reflected": {"lower grain": 53.4, "upper grain": 55.3}, "percent_that_must_reflect_for_want_of_a_channel_at_the_same_wavevector_of_this_cell": {"lower grain": 2.0, "upper grain": 6.0}, "change_in_the_resistance_on_every_other_k_point_percent": 0.1}, "PBEsol": {"specific_resistance_fOhm_m2": 0.69, "conductance_per_fOhm_m2": 0.7858, "perfect_crystal's_ballistic_conductance_per_fOhm_m2": {"lower grain": 1.68, "upper grain": 1.75}, "percent_of_channels_reflected": {"lower grain": 53.3, "upper grain": 55.2}, "percent_that_must_reflect_for_want_of_a_channel_at_the_same_wavevector_of_this_cell": {"lower grain": 2.0, "upper grain": 6.0}, "change_in_the_resistance_on_every_other_k_point_percent": 0.3}, "LAK": {"specific_resistance_fOhm_m2": 0.697, "conductance_per_fOhm_m2": 0.7849, "perfect_crystal's_ballistic_conductance_per_fOhm_m2": {"lower grain": 1.7, "upper grain": 1.77}, "percent_of_channels_reflected": {"lower grain": 53.7, "upper grain": 55.7}, "percent_that_must_reflect_for_want_of_a_channel_at_the_same_wavevector_of_this_cell": {"lower grain": 2.0, "upper grain": 6.0}, "change_in_the_resistance_on_every_other_k_point_percent": -0.1}}, "its_range_across_methods_as_percent_of_their_mean": 0.9, "resistivity_that_one_such_boundary_across_a_line_every_10_nm_would_add_uOhm_cm": {"r²SCAN": 6.9, "PBEsol": 6.9, "LAK": 6.97}, "the_clean_boundary": {"r²SCAN_energy_J_m2": 2.11, "specific_resistance_fOhm_m2": {"r²SCAN": 0.692, "PBEsol": 0.692, "LAK": 0.699}}, "added_resistance": {"fOhm_m2": {"r²SCAN": -0.001, "PBEsol": -0.001, "LAK": -0.002}, "as_percent_of_the_clean": {"r²SCAN": -0.2, "PBEsol": -0.2, "LAK": -0.3}, "agreement": "It's within our margin of 1.5% in every method.", "fOhm_m2_on_every_other_k_point": {"r²SCAN": -0.002, "PBEsol": -0.002, "LAK": -0.002}}, "the_boundary": {"about": "In r²SCAN, against the perfect crystal with as many atoms. An atom is disturbed if its dozen or so nearest neighbours lie, as a root mean square, over 0.26 Å from their places on either side. Those counts, the distances and the holes are of the host's atoms alone. A guest's neighbours reach to 1.25 times its shortest bond to another element, allowing for the atoms' sizes.", "guests": [{"height_over_the_boundary's_plane_A": -1.3, "neighbours_A": [["Ru", 1.97], ["Ru", 2.07], ["Ru", 2.09], ["Ru", 2.1], ["Ru", 2.11], ["Ru", 2.28]], "Voronoi_volume_A3": 9.1, "Bader_charge_e": -0.83}], "the_guest_in_the_bulk": {"sort": "an added atom", "neighbours_A": [["Ru", 2.0], ["Ru", 2.0], ["Ru", 2.0], ["Ru", 2.0], ["Ru", 2.0], ["Ru", 2.0]], "Voronoi_volume_A3": 8.0, "Bader_charge_e": -0.9}, "farthest_that_a_host_atom_moved_A": 0.3, "with_the_guests": {"repeat's_area_A2": 124.5, "excess_volume_A3_per_A2": 0.33, "disturbed_atoms_per_nm2": 33.7, "thickness_of_their_layer_A": 5.4, "change_in_pairs_within_3.24_A_per_nm2": {"Ru–Ru": -16.1}, "shortest_distances_A": {"Ru–Ru": {"here": 2.35, "in_the_bulk": 2.64}}, "roomiest_hole's_distance_to_its_atoms_A": {"here": 2.24, "in_the_bulk": 1.89}}, "clean": {"repeat's_area_A2": 124.5, "excess_volume_A3_per_A2": 0.28, "disturbed_atoms_per_nm2": 32.9, "thickness_of_their_layer_A": 5.3, "change_in_pairs_within_3.24_A_per_nm2": {"Ru–Ru": -15.3}, "shortest_distances_A": {"Ru–Ru": {"here": 2.32, "in_the_bulk": 2.64}}, "roomiest_hole's_distance_to_its_atoms_A": {"here": 2.22, "in_the_bulk": 1.89}}}, "structure": {"repeat_in_the_plane_A": [[10.6408, 0.0, 0.0], [1.3638, 11.6981, 0.0]], "lower_crystal": {"fills_the_heights_below_A": 0.0, "vectors_A": [[-10.6408, 0.0, 0.0], [-1.3638, -11.6981, 0.0], [2.4041, -1.2175, 0.2169]], "atoms_A": [["Ru", 1.792, 7.584, -2.567], ["Ru", 1.282, 7.027, -0.036]]}, "atoms_between_A": [["Ru", 10.721, 4.663, 0.044], ["Ru", 3.676, 5.823, 0.167], ["Ru", 2.487, 3.447, 0.219], ["Ru", 6.106, 4.587, 0.381], ["Ru", 4.896, 2.227, 0.46], ["Ru", 8.492, 3.371, 0.633], ["Ru", 7.291, 1.018, 0.708], ["Ru", 10.874, 2.143, 0.832], ["Ru", 11.052, 11.497, 0.897], ["Ru", 2.67, 0.933, 1.059], ["Ru", 2.844, 10.299, 1.143], ["Ru", 6.422, 11.421, 1.27], ["Ru", 5.23, 9.068, 1.343], ["Ru", 8.838, 10.203, 1.484], ["Ru", 7.621, 7.855, 1.587], ["Ru", 11.238, 9.015, 1.684], ["Ru", 10.04, 6.63, 1.771], ["Ru", 3.011, 7.775, 1.888], ["Ru", 1.8, 5.43, 1.982], ["Ru", 4.222, 4.191, 2.085], ["Ru", 5.4, 6.552, 2.149], ["Ru", 7.791, 5.33, 2.346], ["Ru", 6.605, 2.967, 2.446], ["Ru", 10.214, 4.102, 2.571], ["Ru", 9.022, 1.738, 2.674], ["Ru", 1.959, 2.911, 2.713], ["Ru", 0.759, 0.536, 2.828], ["Ru", 4.432, 1.649, 3.023], ["Ru", 4.563, 11.006, 3.105], ["Ru", 6.951, 9.814, 3.322], ["Ru", 6.775, 0.479, 3.324], ["Ru", 10.545, 10.887, 3.446], ["Ru", 9.341, 8.58, 3.505], ["Ru", 1.141, 7.434, 3.636], ["Ru", 2.331, 9.733, 3.761], ["Ru", 4.706, 8.511, 3.877], ["Ru", 3.503, 6.212, 3.974], ["Ru", 7.134, 7.253, 4.135], ["Ru", 5.966, 4.926, 4.178], ["Ru", 9.515, 6.141, 4.258], ["Ru", 8.319, 3.725, 4.345], ["Ru", 3.697, 3.74, 4.475], ["Ru", 1.323, 4.873, 4.525], ["Ru", 2.482, 1.242, 4.686], ["Ru", 10.728, 2.551, 4.698], ["Ru", 6.1, 2.412, 5.043], ["Ru", 8.546, 1.067, 5.165], ["Ru", 4.851, 0.115, 5.236], ["Ru", 8.659, 10.49, 5.315], ["Ru", 0.241, 0.041, 5.366], ["C", 1.946, 3.132, 5.453], ["Ru", 11.04, 9.398, 5.591], ["Ru", 4.007, 10.409, 5.715], ["Ru", 6.383, 9.203, 5.723], ["Ru", 2.917, 8.069, 5.819], ["Ru", 5.213, 6.873, 5.86], ["Ru", 11.292, 6.936, 6.027], ["Ru", 8.943, 7.96, 6.059], ["Ru", 9.962, 4.639, 6.196], ["Ru", 7.326, 5.214, 6.376], ["Ru", 3.859, 2.597, 6.563], ["Ru", 3.09, 5.396, 6.596], ["Ru", 8.363, 2.805, 6.808], ["Ru", 2.105, 0.751, 7.123], ["Ru", 6.736, 0.522, 7.161], ["Ru", 1.373, 3.301, 7.332], ["Ru", 1.823, 10.381, 7.543], ["Ru", 7.015, 7.528, 7.572], ["Ru", 6.065, 3.107, 7.655], ["Ru", 6.403, 10.275, 7.883], ["Ru", 10.375, 1.223, 7.885], ["Ru", 0.817, 5.763, 8.058], ["Ru", 4.492, 8.245, 8.079], ["Ru", 5.365, 5.631, 8.131], ["Ru", 10.66, 8.469, 8.134], ["Ru", 4.432, 0.993, 8.354], ["Ru", 10.035, 10.963, 8.533], ["Ru", 9.742, 3.891, 8.598], ["Ru", 9.025, 6.409, 8.777], ["Ru", 3.608, 3.698, 8.787], ["Ru", 4.032, 10.704, 8.893], ["Ru", 7.923, 1.896, 9.121], ["Ru", 3.049, 6.253, 9.144], ["Ru", 8.333, 9.029, 9.229], ["Ru", 1.903, 1.687, 9.425], ["Ru", 7.288, 4.482, 9.49], ["Ru", 2.311, 8.762, 9.56], ["Ru", 7.656, 11.592, 9.709], ["Ru", 1.298, 4.171, 9.954], ["Ru", 1.569, 11.372, 9.962], ["Ru", 6.548, 7.036, 9.992], ["Ru", 5.537, 2.494, 10.172], ["Ru", 11.189, 6.846, 10.27], ["Ru", 5.889, 9.586, 10.354], ["Ru", 10.183, 2.208, 10.484], ["Ru", 10.529, 9.391, 10.612], ["Ru", 4.852, 5.067, 10.621], ["Ru", 3.821, 0.482, 10.806], ["Ru", 9.473, 4.85, 10.911], ["Ru", 4.19, 7.656, 10.996], ["Ru", 8.475, 0.237, 11.067], ["Ru", 8.797, 7.401, 11.269], ["Ru", 3.164, 3.055, 11.287], ["Ru", 3.475, 10.207, 11.41], ["Ru", 7.762, 2.851, 11.539], ["Ru", 2.459, 5.669, 11.691], ["Ru", 8.109, 9.963, 11.716], ["Ru", 1.427, 1.069, 11.914], ["Ru", 7.086, 5.41, 11.969], ["Ru", 1.76, 8.242, 12.091], ["Ru", 6.057, 0.851, 12.168], ["Ru", 0.717, 3.655, 12.371], ["Ru", 6.388, 8.002, 12.404], ["Ru", 11.719, 10.796, 12.528], ["Ru", 5.377, 3.434, 12.632], ["Ru", 10.679, 6.251, 12.767], ["Ru", 5.707, 10.562, 12.809], ["Ru", 9.652, 1.671, 12.979], ["Ru", 4.677, 6.026, 13.061], ["Ru", 10.001, 8.817, 13.172], ["Ru", 3.658, 1.437, 13.281], ["Ru", 8.969, 4.257, 13.426], ["Ru", 3.994, 8.583, 13.481], ["Ru", 9.302, 11.387, 13.606], ["Ru", 2.968, 4.032, 13.721], ["Ru", 8.283, 6.841, 13.846], ["Ru", 3.303, 11.155, 13.915], ["Ru", 7.256, 2.265, 14.066], ["Ru", 2.275, 6.614, 14.138], ["Ru", 7.594, 9.411, 14.267], ["Ru", 1.253, 2.035, 14.366], ["Ru", 6.563, 4.858, 14.504], ["Ru", 1.581, 9.182, 14.558], ["Ru", 5.544, 0.279, 14.704], ["Ru", 0.561, 4.629, 14.796], ["Ru", 5.875, 7.431, 14.93], ["Ru", 10.171, 0.047, 14.993], ["Ru", 4.851, 2.865, 15.152], ["Ru", 10.508, 7.205, 15.217], ["Ru", 5.19, 10.001, 15.361], ["Ru", 9.485, 2.635, 15.433], ["Ru", 4.16, 5.448, 15.593], ["Ru", 9.821, 9.765, 15.647], ["Ru", 3.131, 0.872, 15.793]], "upper_crystal": {"fills_the_heights_above_A": 15.831, "vectors_A": [[-10.6408, 0.0, 0.0], [-1.3638, -11.6981, 0.0], [-1.0267, -4.5604, 0.2167]], "atoms_A": [["Ru", 3.133, 0.882, 15.795], ["Ru", 1.937, -0.538, 13.917]]}}, "run_times": ["relaxations of the guest in the boundary's holes, on the learned potential PET-MAD (288 atoms): 1,376 s on 32 vCPUs (AMD EPYC).", "r²SCAN relaxation of the boundary with its guest, in our DFT code (288 atoms): 29 s on one H200.", "r²SCAN single points of the grains' perfect crystals, in our DFT code, 2 runs (2 atoms): 10 to 17 s each on one H200.", "r²SCAN relaxation of the clean boundary, in our DFT code (286 atoms): 11 s on one H200.", "relaxations of the guest in the perfect crystal's holes, on the learned potential PET-MAD (145 atoms): 63 s on 16 vCPUs (Intel Xeon).", "r²SCAN relaxation of the guest in the perfect crystal, in our DFT code, 3 runs (144 to 145 atoms): 190 to 307 s each on 16 vCPUs (AMD EPYC).", "r²SCAN single point of the perfect supercell, in our DFT code (144 atoms): 56 s on 16 vCPUs (AMD EPYC).", "r²SCAN single point of the guest in the perfect crystal, in our DFT code (145 atoms): 96 s on one H200.", "r²SCAN single point of the perfect supercell, in our DFT code (144 atoms): 72 s on one H200.", "PBEsol relaxation of the bulk, in our DFT code (2 atoms): 8 s on 16 vCPUs (AMD EPYC).", "PBEsol single point of the guest in the perfect crystal, in our DFT code (145 atoms): 54 s on one H200.", "PBEsol single point of the perfect supercell, in our DFT code (144 atoms): 40 s on one H200.", "RPBE relaxation of the bulk, in our DFT code (2 atoms): 9 s on 16 vCPUs (AMD EPYC).", "RPBE single point of the guest in the perfect crystal, in our DFT code (145 atoms): 67 s on one H200.", "RPBE single point of the perfect supercell, in our DFT code (144 atoms): 44 s on one H200.", "r²SCAN single point of the bicrystal with its guests, in our DFT code (288 atoms): 127 s on one H200.", "PBEsol single point of the bicrystal with its guests, in our DFT code (288 atoms): 59 s on one H200.", "PBEsol single points of the grains' perfect crystals, in our DFT code (2 atoms): 16 s on one H200.", "RPBE single point of the bicrystal with its guests, in our DFT code (288 atoms): 69 s on one H200.", "RPBE single points of the grains' perfect crystals, in our DFT code (2 atoms): 11 s on one H200.", "r²SCAN single point of the bicrystal, in our DFT code (286 atoms): 116 s on one H200.", "PBEsol single point of the bicrystal, in our DFT code (286 atoms): 81 s on one H200.", "RPBE single point of the bicrystal, in our DFT code (286 atoms): 64 s on one H200.", "r²SCAN transmission in our DFT code, 2 runs (419 to 420 atoms): 437 to 443 s each on one H200.", "PBEsol transmission in our DFT code, 2 runs (419 to 420 atoms): 388 to 396 s each on one H200.", "LAK transmission in our DFT code, 2 runs (419 to 420 atoms): 487 to 496 s each on one H200.", "r²SCAN relaxation of the boundary with its guests taken out again, in our DFT code (286 atoms): 20 s on one H200."]}